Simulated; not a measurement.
{"property": "how strain changes a hop's barrier", "host": "diamond", "formula": "C", "defect": "an interstitial As", "symbol": "As_i", "method": "Plane-wave PAW DFT, in a supercell of 256 sites with one k-point away from Γ, Gaussian smearing of 0.01 eV and no symmetry, at 0 K and without vibrations, dispersion or spin–orbit coupling. The starts are the lowest form and the highest saddle of the lowest path for long-range travel that a search with elastic bands had found in r²SCAN, without strain and with an older build. r²SCAN relaxed the atoms to 0.005 eV/Å without strain, and to 0.01 at each strain of the series. The saddle, to twice those forces, came from a minimum-mode search that tested its curvature and order once but not its ends, and was mostly followed by relaxations across that mode and our own Newton steps along it. HSE06, PBEsol and DD-r²SCAN each moved the atoms again, without strain. Each method has its own lattice and elastic constants, and its cutoff's middle is 450 eV in r²SCAN, 390 eV in HSE06, 390 eV in PBEsol and 450 eV in DD-r²SCAN. DD-r²SCAN is a dielectric-dependent global hybrid on r²SCAN, whose 17.3% of exact exchange is the inverse of r²SCAN's optical permittivity. Each relaxed cell was searched for lower electronic states. A strained one starts from the unstrained structure and magnetic order, so another form may come lower under strain. Dipoles come from the stress less the perfect supercell's, averaged over the defect's own symmetry. Charged formation energies have Kumagai and Oba's correction, with r²SCAN's static permittivity and its slope in the strain. Their dipoles take the band edge's own slope, in place of the program's estimated offset. A barrier is a plain difference of energies.", "known_error": "This kind missed its check against measurements. The main methods missed five measured migration volumes, all small, by 93% of their mean size on average. Only one was in a host with a gap, germanium, where r²SCAN has the right sign but over twice the size. No saddle's anisotropy was checked. A migration volume can depend on the supercell's size, mostly in oxides and Ge. In r²SCAN a larger supercell changed 13 of 77 migration volumes by over 10% and 0.5 Å³, with a median of 19% among those. Ten of them were among the 32 in oxides, and two among the five in Ge.", "definitions": "Strain and stress are positive in tension. The conventional cell's a lies along x and its b in the plane of x and y, and tensors are listed as xx, yy, zz, yz, xz and xy. The elastic dipole is minus the formation energy's slope in the strain, with the atoms' chemical potentials fixed. The relaxation volume is that energy's slope in the pressure, where 1 Å³ is 6.24 meV/GPa. It's the crystal's change of volume at a fixed number of sites. An atom's listed neighbours are only its nearest, and may leave out bonds that are over about a tenth longer. A charged defect's values depend on where its electrons go, and have the Fermi level tied to the valence band's top unless they name the conduction band. Where a strain splits either edge, dipoles and slopes take its mean. The barrier is the saddle's energy over the lowest form's, which needn't lie beside it, and leaves out the defect's formation. The migration dipole is the saddle's less the mean over the lowest form's orientations, and a positive migration volume means that pressure raises the barrier. Under biaxial strain the crystal is a film on the named plane with a free face, and under uniaxial stress a bar along the named direction with free sides, both by linear elasticity. Slopes are for the printed orientation under each equivalent plane or direction. The series takes at each sign the one that lowers the energy most, as if the defect could turn, and does so for the form and the saddle separately, so it gives the easiest copy of this hop, which needn't be enough for long-range travel. The barrier's slopes hold only while a strain splits the lowest form's orientations by less than kT.", "notes": ["In its lowest form the added As has taken a site of C, and the lattice nearby has made room for the C that it ousted.", "By the search, a change of spin on the way could lower the barrier.", "Another saddle on the path lay within 0.15 eV of this one, and could become the highest under strain.", "This charge needn't be the stable one at a given Fermi level.", "HSE06 has no value for the saddle, since its spin was shared out differently.", "PBEsol has no value for the saddle, since its spin was shared out differently."], "host_crystal": {"space_group": "Fd-3m", "a_b_c_Å": {"r²SCAN": [3.56, 3.56, 3.56], "HSE06": [3.545, 3.545, 3.545], "PBEsol": [3.554, 3.554, 3.554], "DD-r²SCAN": [3.546, 3.546, 3.546]}, "volume_per_atom_Å3": {"r²SCAN": 5.64, "HSE06": 5.57, "PBEsol": 5.61, "DD-r²SCAN": 5.57}, "bulk_modulus_GPa": {"r²SCAN": 451, "HSE06": 471, "PBEsol": 451, "DD-r²SCAN": 471}, "elastic_constants_in_r²SCAN_GPa": {"C11": 1113, "C12": 120, "C44": 588}, "band_gap_eV": {"r²SCAN": 4.36, "HSE06": 5.33, "PBEsol": 4.03, "DD-r²SCAN": 5.62}, "gap_under_pressure_meV_per_GPa": {"r²SCAN": 5.1, "HSE06": 5.3, "PBEsol": 5.0, "DD-r²SCAN": 5.4}}, "lowest_form": {"charge": -1, "net_spin_μB": 0, "structure_in_r²SCAN": {"point_group_within_0.04_Å": "m", "in_words": "One As has 5 C at 1.89 to 1.94 Å and 1 C at 2.24 Å, and lies 0.41 Å from a site of C, which in the perfect crystal has 4 neighbours at a mean 1.54 Å. One C lies between the sites, with 3 C at 1.29 to 1.37 Å. One C has 3 C at 1.33 to 1.49 Å, and lies 0.51 Å from a site of C, which in the perfect crystal has 4 neighbours at a mean 1.54 Å. A site of C, which in the perfect crystal has 4 neighbours at a mean 1.54 Å, is empty, with 1 As at 1.13 Å and 3 C at 1.56 to 1.62 Å from its middle. In all, the count of empty sites is 1, and that of guests and atoms off their own sites 5. The host's other largest moves are C by 0.34 Å, C by 0.34 Å and C by 0.33 Å.", "nearest_atoms_Å": ["As 0.58 -1.16 -0.58", "C -0.93 0.69 0.02", "C -0.73 0.14 -1.18", "C -0.02 0.69 0.93", "C 1.18 0.14 0.73", "C -0.32 1.46 2.02", "C -2.02 1.46 0.32", "C -1.86 -0.56 -1.80", "C 0.00 1.26 -1.84", "C -0.99 -1.51 0.99", "C -0.19 -2.39 -1.79", "C 1.79 -2.39 0.19", "C 1.81 -0.41 -1.81", "C -1.15 2.38 1.15"]}, "Bader_charges_and_volumes_in_r²SCAN": "As +1.77 e and 7.6 Å³; C -0.02 e and 5.0 Å³; C -0.29 e and 5.7 Å³", "elastic_dipole_eV": {"r²SCAN": [65.7, 60.9, 65.7, 10.9, -23.9, -10.9], "HSE06": [66.3, 62.0, 66.3, 11.1, -23.5, -11.1], "PBEsol": [64.3, 59.1, 64.3, 11.0, -22.5, -11.0], "DD-r²SCAN": [66.9, 62.5, 66.9, 11.2, -24.2, -11.2]}, "relaxation_volume_Å3": {"r²SCAN": 22.8, "HSE06": 22.1, "PBEsol": 22.2, "DD-r²SCAN": 22.3}, "relaxation_volume_with_the_Fermi_level_at_the_conduction_band_Å3": {"r²SCAN": 22.0, "HSE06": 21.2, "PBEsol": 21.4, "DD-r²SCAN": 21.4}}, "saddle": {"charge": -1, "net_spin_μB": 0, "structure_in_r²SCAN": {"point_group_within_0.04_Å": "1", "in_words": "One As has 5 C at 1.82 to 2.04 Å, and lies 0.31 Å from a site of C, which in the perfect crystal has 4 neighbours at a mean 1.54 Å. One C lies between the sites, with 3 C at 1.32 Å. One C has 4 C at 1.32 to 1.50 Å, and lies 0.48 Å from a site of C, which in the perfect crystal has 4 neighbours at a mean 1.54 Å. A site of C, which in the perfect crystal has 4 neighbours at a mean 1.54 Å, is empty, with 1 As at 1.26 Å and 3 C at 1.59 to 1.71 Å from its middle. In all, the count of empty sites is 1, and that of guests and atoms off their own sites 4. The host's other largest moves are C by 0.57 Å and C by 0.43 Å. The largest moments, in μB, are 0.14 on As and -0.13 on C.", "nearest_atoms_Å": ["C -0.22 -0.28 0.66", "As 0.51 1.52 0.04", "C 0.19 -1.20 -0.19", "C -0.35 -0.80 -1.33", "C 1.01 -2.17 0.16", "C -0.93 0.26 -0.47", "C -1.09 -1.88 -1.97", "C 0.77 -0.33 1.78", "C 0.77 -0.09 -2.02", "C -1.03 1.75 1.71", "C -0.26 2.70 -1.11", "C 1.73 2.63 0.91", "C 1.72 0.65 -1.06"]}, "Bader_charges_and_volumes_in_r²SCAN": "As +1.54 e and 8.2 Å³; C +0.03 e and 4.9 Å³; C -0.08 e and 5.1 Å³", "elastic_dipole_eV": {"r²SCAN": [53.8, 80.6, 75.0, -33.2, 18.2, -24.2], "DD-r²SCAN": [54.3, 82.5, 77.7, -33.3, 18.8, -25.3]}, "relaxation_volume_Å3": {"r²SCAN": 24.8, "DD-r²SCAN": 24.3}, "relaxation_volume_with_the_Fermi_level_at_the_conduction_band_Å3": {"r²SCAN": 24.0, "DD-r²SCAN": 23.4}}, "hop": {"largest_moves_between_its_ends": "C by (-1.0, -0.7, -0.2) Å", "barrier_eV": {"r²SCAN": 8.08, "DD-r²SCAN": 8.4}, "migration_dipole_eV": {"r²SCAN": [-10.3, 16.5, 10.9, -33.2, 18.2, -24.2], "DD-r²SCAN": [-11.2, 17.0, 12.2, -33.3, 18.8, -25.3]}, "migration_volume_Å3": {"r²SCAN": 2.0, "DD-r²SCAN": 2.0}, "slopes_of_the_barrier": {"meV_per_%_of_biaxial_strain": {"(0 0 1)": {"r²SCAN": -39, "DD-r²SCAN": -31}, "(0 1 0)": {"r²SCAN": 29, "DD-r²SCAN": 28}, "(1 0 0)": {"r²SCAN": -297, "DD-r²SCAN": -317}}, "meV_per_%_of_strain_under_uniaxial_stress": {"[1 1 0]": {"r²SCAN": 226, "DD-r²SCAN": 240}, "[1 -1 0]": {"r²SCAN": -264, "DD-r²SCAN": -270}, "[1 0 -1]": {"r²SCAN": 198, "DD-r²SCAN": 204}, "[0 1 1]": {"r²SCAN": 190, "DD-r²SCAN": 180}, "[1 0 1]": {"r²SCAN": -169, "DD-r²SCAN": -176}, "[0 1 -1]": {"r²SCAN": -483, "DD-r²SCAN": -494}}}, "classical_rates_with_an_assumed_prefactor_of_1e13_per_s": {"at_400_°C": {"log10_of_hops_per_s": {"r²SCAN": -47.5, "DD-r²SCAN": -49.9}, "factor_at_1_GPa_of_pressure": {"r²SCAN": 0.8, "DD-r²SCAN": 0.8}, "range_of_the_methods_in_decades": 2.4}, "at_1000_°C": {"log10_of_hops_per_s": {"r²SCAN": -19.0, "DD-r²SCAN": -20.3}, "factor_at_1_GPa_of_pressure": {"r²SCAN": 0.89, "DD-r²SCAN": 0.89}, "range_of_the_methods_in_decades": 1.3}}}, "agreement_of_the_methods": "Each of the defect's volumes and slopes has 2 to 4 methods. Of the 14 that aren't close to zero, they agree on every sign, and their range is a median 3% of the largest size.", "series_in_r²SCAN": {"hydrostatic_pressure": {"volume_change_%": [-1.5, 0.0, 1.5], "pressure_GPa": [6.97, 0.0, -6.56], "lowest_form": {"mean_distance_from_As_to_its_5_nearest_C_Å": [1.903, 1.912, 1.921]}, "saddle": {"mean_distance_from_As_to_its_4_nearest_C_Å": [1.871, 1.879, 1.887]}, "barrier_eV": [8.161, 8.077, 7.99]}, "biaxial_strain_on_(0 0 1)_unless_another_is_named": {"strain_%": [-2.0, -1.0, 0.0, 1.0, 2.0], "stress_GPa": [-26.07, -12.54, 0.0, 11.62, 22.38], "volume_change_per_unit_strain": 1.78, "lowest_form": {"plane": ["(0 0 1)", "(0 0 1)", null, "(0 1 0)", "(0 1 0)"], "mean_distance_from_As_to_its_5_nearest_C_Å": [1.89, 1.901, 1.912, 1.923, 1.934]}, "saddle": {"plane": ["(0 1 0)", "(0 1 0)", null, "(1 0 0)", "(1 0 0)"], "mean_distance_from_As_to_its_4_nearest_C_Å": [1.86, 1.869, 1.879, 1.892, 1.905]}, "barrier_eV": [8.017, 8.057, 8.077, 7.817, 7.553]}, "uniaxial_stress_along_[1 1 0]_unless_another_is_named": {"strain_%": [-1.0, 0.0, 1.0], "stress_GPa": [-12.3, 0.0, 11.54], "volume_change_per_unit_strain": 0.88, "lowest_form": {"direction": ["[1 0 1]", null, "[1 0 -1]"], "mean_distance_from_As_to_its_5_nearest_C_Å": [1.904, 1.912, 1.915]}, "saddle": {"direction": ["[1 1 0]", null, "[0 1 -1]"], "mean_distance_from_As_to_its_4_nearest_C_Å": [1.876, 1.879, 1.883]}, "barrier_eV": [8.063, 8.077, 7.863]}}, "run_times": ["r²SCAN relaxation and search for lower states of the perfect supercell, in the DFT code (256 atoms): 114 s on 8 vCPUs (AMD EPYC).", "r²SCAN relaxation and search for lower states, in the DFT code (257 atoms): 734 s on 8 vCPUs (Intel Xeon).", "r²SCAN relaxations and searches for lower states under strain of the perfect supercell, in the DFT code, 8 runs (256 atoms): 117 to 241 s each on 8 vCPUs (AMD EPYC).", "r²SCAN relaxations and searches for lower states under strain, in the DFT code (257 atoms): 5,136 s on 8 vCPUs (Intel Xeon).", "r²SCAN saddle search and search for lower states, in the DFT code (257 atoms): 2,547 s on 8 vCPUs (Intel Xeon).", "r²SCAN saddle searches and searches for lower states under strain, in the DFT code (257 atoms): 5,573 s on 8 vCPUs (Intel Xeon).", "HSE06 relaxation and search for lower states of the perfect supercell, in the DFT code (256 atoms): 571 s on 8 vCPUs (AMD EPYC).", "HSE06 relaxation and search for lower states, in the DFT code (257 atoms): 25 s on one H100.", "HSE06 saddle search and search for lower states, in the DFT code (257 atoms): 193 s on one H100.", "PBEsol relaxation and search for lower states of the perfect supercell, in the DFT code (256 atoms): 39 s on 8 vCPUs (AMD EPYC).", "PBEsol relaxation and search for lower states, in the DFT code (257 atoms): 95 s on 8 vCPUs (AMD EPYC 9755).", "PBEsol saddle search and search for lower states, in the DFT code (257 atoms): 252 s on 8 vCPUs (Intel Xeon).", "DD-r²SCAN relaxation and search for lower states of the perfect supercell, in the DFT code (256 atoms): 37 s on one H200.", "DD-r²SCAN relaxation and search for lower states, in the DFT code (257 atoms): 35 s on one H100.", "DD-r²SCAN saddle search and search for lower states, in the DFT code (257 atoms): 76 s on one H100."]}